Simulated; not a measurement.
{"formula": "LiBr", "space_group": "Fm-3m", "property": "the gap's shift by zero-point motion and by warming, and its slope", "method": {"name": "the gap with temperature, starting from the crystal as relaxed in r²SCAN", "program": "VASP 6.6.1; our DFT code; the learned potential PET-OMAD; the learned potential PET-MAD", "settings": {"functional": "r2SCAN"}, "run_in": "r²SCAN", "by_quantity": ["band gap: r²SCAN's gap plus its shift to 300 K, by r²SCAN's harmonic phonons, and in part a learned potential's expansion of a structure that it relaxed and DFT didn't", "slope of the gap with temperature, zero-point shift of the gap: r²SCAN's harmonic phonons, and in part a learned potential's expansion of a structure that it relaxed and DFT didn't"], "in_general": "Second-order perturbation theory (Allen, Heine and Cardona, non-adiabatic) shifts the ground state's band edges by PBEsol's or r²SCAN's harmonic phonons, corrected for long polar waves. Thermal expansion comes from a learned potential, which relaxes the crystal itself, and its effect from the ground state's method. Anharmonicity, spin–orbit coupling and excitons are omitted. PBE's zero-point shifts mostly lie within 25% of measured ones (Miglio and others, 2020), and slopes are usually too gentle. A run that names no functional takes r²SCAN where the tool allows that for the crystal, and otherwise PBEsol. In our tests on 15 crystals, r²SCAN's zero-point shifts were 40% over measured ones at the median. PBEsol's shifts are ABINIT's or Quantum ESPRESSO 7.5's, with our own pseudopotentials. r²SCAN's are VASP's, from displaced supercells. Our scripts join the sums and work out α, the expansion, supercells' force constants and, outside ABINIT, the longest waves."}, "caution": "Some of these results are doubtful; see the notes after them.", "structure": {"cell": {"a": 5.481}, "sites": [["Li", "4a", 0, 0, 0], ["Br", "4b", 0.5, 0.5, 0.5]], "relaxed_in": "r²SCAN", "starting_structure": "a measured one from the Crystallography Open Database"}, "values": {"zero-point_shift_of_the_gap_with_r²SCAN's_phonons_in_meV": -477, "shift_of_the_gap_at_300_K_from_the_static_crystal's_with_r²SCAN's_phonons_in_meV": -854, "change_of_the_gap_with_temperature_near_300_K_with_r²SCAN's_phonons_in_meV/K": -1.869, "change_of_the_gap_with_temperature_near_300_K_at_a_fixed_lattice_with_r²SCAN's_phonons_in_meV/K": -1.279, "zero-point_shift_of_the_gap_at_a_fixed_lattice_with_r²SCAN's_phonons_in_meV": -400, "shift_of_the_gap_at_300_K_at_a_fixed_lattice_with_r²SCAN's_phonons_in_meV": -641, "band_gap_at_300_K_with_r²SCAN's_phonons_in_eV": 5.02, "Fröhlich_coupling_α_of_the_more_strongly_coupled_carrier_with_r²SCAN's_phonons": 6.9}, "notes_on_the_results": {"notes": ["The gap with temperature, by the non-adiabatic theory of Allen, Heine and Cardona in VASP, with r²SCAN's electrons and harmonic phonons in the ground state's own cell. Between the ground state's band edges this calculation has a gap of 5.87 eV.", "At a fixed lattice, zero-point motion moves the valence edge (at a point near k = (0.12, 0.12, 0)) by +264 meV and the conduction edge (at Γ) by −136, and so the gap by −400. At 300 K these are +382, −260 and −641 meV.", "For comparison, the long-range field of polar phonons alone would bind a hole by 290 meV (α = 6.9, with ⟨√m⟩² = 2.6 electron masses), and an electron by 108 meV (α = 2.6, with ⟨√m⟩² = 0.36 electron masses). That is Fröhlich's αħω, with ε∞ = 3.2, ε₀ = 13.6 and a mean polar phonon of 42 meV. The Born charges and ε∞ are by perturbation theory in our DFT code, with r²SCAN.", "The phonons' mean energy is 19 meV. The atoms' root mean square displacements along one axis at 0 and 300 K are, in pm: Li 11.2 and 18.4; Br 5.1 and 12.9.", "The thermal expansion is by the quasi-harmonic approximation to first order, in the learned potential PET-OMAD, on a structure that the potential relaxed and DFT didn't. Put on the ground state's own cell, it changes the volume by +1.61% at 0 K and +4.62% at 300 K. In r²SCAN that moves the gap by −77 and −212 meV, with a slope of −0.590 meV/K near 300 K. A second learned potential, PET-MAD, gives its own expansion, likewise of a structure that it relaxed, by which the gap in r²SCAN moves by −72 and −211 meV, with a slope of −0.592 meV/K. Such potentials' expansions are typically 10 to 20% off measurement.", "In all, the gap lies −477 meV from the static crystal's at 0 K, and −854 meV at 300 K. Near 300 K it changes by −1.869 meV/K: −1.279 by vibrations and −0.590 by expansion. With r²SCAN's static gap of 5.87 eV, that leaves 5.02 eV at 300 K.", "The phonons were calculated in one supercell, of 54 atoms and with one wave vector for its electrons, and interpolated to a mesh of 30×30×30, with a correction for longer polar waves. Halving that mesh moves the shifts at 0 and 300 K by 22 and 16 meV, and the slope by 0.03 meV/K. A hole couples so strongly that it may well trap itself, which this theory leaves out. The sum's broadening, of 20 meV, makes the polar phonons' part of the slope a tenth or two too steep. Li moves so far that anharmonicity, which is left out, probably matters at 300 K."], "on_the_method": {"caveats": ["A hole couples so strongly that it may well trap itself, which this theory leaves out.", "Li moves so far that anharmonicity, which is left out, probably matters at 300 K.", "A second learned potential, PET-MAD, gives its own expansion, likewise of a structure that it relaxed, by which the gap in r²SCAN moves by −72 and −211 meV, with a slope of −0.592 meV/K. Such potentials' expansions are typically 10 to 20% off measurement."]}}, "run_times": {"this_calculation": ["Our DFT code, r²SCAN single point, 8 runs (2 atoms): from 1 s (6×6×6 k-mesh) to 2 s (1,024 k-points) on 4 vCPUs (Intel Xeon), summing to 9 s.", "Our DFT code, r²SCAN DFPT permittivity and Born charges with their ground state (2 atoms, 6×6×6 k-mesh, 6×6×6 k-mesh for the field's response in a reduced basis): 13 s on 4 vCPUs (Intel Xeon).", "The learned potential PET-OMAD, relaxation, and quasi-harmonic phonons in supercells (2-atom unit cell): 31 s on 4 vCPUs (AMD EPYC).", "Our DFT code, r²SCAN single point with band energies, 8 runs (2 atoms, 6×6×6 k-mesh): from 1 s (bands at 33 k-points) to 2 s (bands at 1 k-point) on 4 vCPUs (Intel Xeon), summing to 11 s.", "The learned potential PET-MAD, relaxation, and quasi-harmonic phonons in supercells (2-atom unit cell): 34 s on 4 vCPUs (AMD EPYC)."]}}